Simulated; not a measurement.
{"series": "The La–Pd system: Hall coefficients", "what_changes": "the structure, and the share of Pd where the formulas differ", "about": "These values are gathered from the members' own records, and the series may have further members that aren't given here. A pair of members is compared in the methods that have both. The methods disagree on it if two put it in opposite orders, each by more than any stated margin, and it's otherwise too close to tell if one is within that margin. Signs are counted likewise. A percentage is null where the mean size is within the margin. Agreement between methods doesn't show that they're right.", "quantities": [{"quantity": "the mean weak-field Hall coefficient at 295 K, for equal mean free paths, in 1e-10 m³/C", "methods_and_checks": ["Plane-wave PAW DFT, on perfect crystals at zero pressure, some of which may really be disordered, or stable only at another pressure or temperature. The main method is r²SCAN. Every method takes the main one's 0 K lattice. The transport is semiclassical, and the scattering isn't calculated: all states are assumed to have equal paths. The mean is a third of the Hall tensor's trace, and is negative for electrons. Our Hall coefficients missed their lab check, which was fixed beforehand for equal paths. In 15 nonmagnetic compounds at room temperature, two of them silicides and none an aluminide, the main method's differed from the measured ones by a median 59%, with one sign wrong, and 5 of 14 elements' signs were wrong too. For equal times the compounds' differed by 57%, with no sign wrong. With the phonons' own scattering they differed by 39%, with no sign wrong, in the 14 that gave a value. Most of the measurements are of films or were read off figures, and three doubtful ones were left out. Other studies of three of our worst misses, which we looked for only afterwards, differ from those used by up to tenfold and lie nearer to ours, so these figures may overstate our errors up to twofold."], "members": [{"member": "La7Pd3 (P6_3mc)", "note": "In HSE06 the program warned of a possible lower state, with a gap or unpaired spins, though true metals can get that warning too. None was searched for. In r²SCAN its bands' parts of the mean Hall coefficient for equal paths nearly cancel, so unequal scattering could change even its sign.", "r²SCAN": -3.17, "PBEsol": -3.58, "LAK": -3.2, "HSE06": -3.39, "r²SCAN with spin–orbit coupling": -1.86}, {"member": "LaPd (Cmcm)", "note": "In HSE06 the program warned of a possible lower state, with a gap or unpaired spins, though true metals can get that warning too. None was searched for.", "r²SCAN": -0.639, "PBEsol": -0.332, "LAK": -0.498, "HSE06": -0.043, "r²SCAN with spin–orbit coupling": -0.7}, {"member": "La3Pd4 (R-3)", "note": "In HSE06 the program warned of a possible lower state, with a gap or unpaired spins, though true metals can get that warning too. None was searched for. The mean Hall coefficient's sign depends on the scattering: r²SCAN's for equal paths is the opposite of that for equal times, and so may be wrong. In r²SCAN its bands' parts of the mean Hall coefficient for equal paths nearly cancel, so unequal scattering could change even its sign. In r²SCAN its ρλ differs 2.1-fold between directions, so a polycrystal's Hall coefficient can lie far from this mean. In r²SCAN, PBEsol, LAK and r²SCAN with spin–orbit coupling the Hall tensor's terms change sharply with energy, which our row of energies may not resolve, so at 295 K it may be 10% off or more.", "r²SCAN": -0.74, "PBEsol": -0.706, "LAK": -1.34, "HSE06": -1.08, "r²SCAN with spin–orbit coupling": -0.672}, {"member": "LaPd3 (Pm-3m)", "r²SCAN": 1.19, "PBEsol": 1.2, "LAK": 1.23, "HSE06": 1.24, "r²SCAN with spin–orbit coupling": 1.18}, {"member": "LaPd5 (P6/mmm)", "note": "In HSE06 the program warned of a possible lower state, with a gap or unpaired spins, though true metals can get that warning too. None was searched for.", "r²SCAN": 2.68, "PBEsol": 1.95, "LAK": 2.03, "HSE06": 1.52, "r²SCAN with spin–orbit coupling": 2.6}], "agreement": {"margin": 0.05, "all methods": {"on_each_member's_sign": {"agree": 4, "disagree": 0, "too_close_to_tell": 1}, "on_each_pair's_order": {"agree": 9, "disagree": 0, "too_close_to_tell": 1}}, "PBEsol against r²SCAN": {"on_each_member's_sign": {"agree": 5, "disagree": 0}, "on_each_pair's_order": {"agree": 10, "disagree": 0}, "mean_difference": -0.158, "mean_absolute_difference_as_percent_of_the_mean_size": 17.7, "mean_absolute_difference_in_changes_between_members_as_percent_of_their_mean_size": 18.5}, "LAK against r²SCAN": {"on_each_member's_sign": {"agree": 5, "disagree": 0}, "on_each_pair's_order": {"agree": 10, "disagree": 0}, "mean_difference": -0.22, "mean_absolute_difference_as_percent_of_the_mean_size": 17.4, "mean_absolute_difference_in_changes_between_members_as_percent_of_their_mean_size": 16.3}, "HSE06 against r²SCAN": {"on_each_member's_sign": {"agree": 4, "disagree": 0, "too_close_to_tell": 1}, "on_each_pair's_order": {"agree": 10, "disagree": 0}, "mean_difference": -0.215, "mean_absolute_difference_as_percent_of_the_mean_size": 28.1, "mean_absolute_difference_in_changes_between_members_as_percent_of_their_mean_size": 28.6}, "r²SCAN with spin–orbit coupling against r²SCAN": {"on_each_member's_sign": {"agree": 5, "disagree": 0}, "on_each_pair's_order": {"agree": 9, "disagree": 0, "too_close_to_tell": 1}, "mean_difference": 0.245, "mean_absolute_difference_as_percent_of_the_mean_size": 18.2, "mean_absolute_difference_in_changes_between_members_as_percent_of_their_mean_size": 21.3}}}, {"quantity": "the mean weak-field Hall coefficient at 295 K, for equal relaxation times, in 1e-10 m³/C", "methods_and_checks": ["Plane-wave PAW DFT, on perfect crystals at zero pressure, some of which may really be disordered, or stable only at another pressure or temperature. The main method is r²SCAN. Every method takes the main one's 0 K lattice. The transport is semiclassical, and the scattering isn't calculated: all states are assumed to have equal times. The mean is a third of the Hall tensor's trace, and is negative for electrons. Our Hall coefficients missed their lab check, which was fixed beforehand for equal paths. In 15 nonmagnetic compounds at room temperature, two of them silicides and none an aluminide, the main method's differed from the measured ones by a median 59%, with one sign wrong, and 5 of 14 elements' signs were wrong too. For equal times the compounds' differed by 57%, with no sign wrong. With the phonons' own scattering they differed by 39%, with no sign wrong, in the 14 that gave a value. Most of the measurements are of films or were read off figures, and three doubtful ones were left out. Other studies of three of our worst misses, which we looked for only afterwards, differ from those used by up to tenfold and lie nearer to ours, so these figures may overstate our errors up to twofold."], "members": [{"member": "La7Pd3 (P6_3mc)", "note": "In HSE06 the program warned of a possible lower state, with a gap or unpaired spins, though true metals can get that warning too. None was searched for. In r²SCAN its bands' parts of the mean Hall coefficient for equal paths nearly cancel, so unequal scattering could change even its sign.", "r²SCAN": -0.786, "PBEsol": -1.73, "LAK": 0.06, "HSE06": -1.09, "r²SCAN with spin–orbit coupling": 0.62}, {"member": "LaPd (Cmcm)", "note": "In HSE06 the program warned of a possible lower state, with a gap or unpaired spins, though true metals can get that warning too. None was searched for.", "r²SCAN": -0.448, "PBEsol": -0.318, "LAK": -0.45, "HSE06": -0.055, "r²SCAN with spin–orbit coupling": -0.488}, {"member": "La3Pd4 (R-3)", "note": "In HSE06 the program warned of a possible lower state, with a gap or unpaired spins, though true metals can get that warning too. None was searched for. The mean Hall coefficient's sign depends on the scattering: r²SCAN's for equal paths is the opposite of that for equal times, and so may be wrong. In r²SCAN its bands' parts of the mean Hall coefficient for equal paths nearly cancel, so unequal scattering could change even its sign. In r²SCAN its ρλ differs 2.1-fold between directions, so a polycrystal's Hall coefficient can lie far from this mean. In r²SCAN, PBEsol, LAK and r²SCAN with spin–orbit coupling the Hall tensor's terms change sharply with energy, which our row of energies may not resolve, so at 295 K it may be 10% off or more.", "r²SCAN": 3.11, "PBEsol": 2.92, "LAK": 2.7, "HSE06": 2.78, "r²SCAN with spin–orbit coupling": 2.64}, {"member": "LaPd3 (Pm-3m)", "r²SCAN": 0.77, "PBEsol": 0.839, "LAK": 0.925, "HSE06": 0.886, "r²SCAN with spin–orbit coupling": 0.764}, {"member": "LaPd5 (P6/mmm)", "note": "In HSE06 the program warned of a possible lower state, with a gap or unpaired spins, though true metals can get that warning too. None was searched for.", "r²SCAN": 1.38, "PBEsol": 1.13, "LAK": 0.368, "HSE06": -0.369, "r²SCAN with spin–orbit coupling": 1.33}], "agreement": {"margin": 0.05, "all methods": {"on_each_member's_sign": {"agree": 3, "disagree": 2}, "on_each_pair's_order": {"agree": 7, "disagree": 3}}, "PBEsol against r²SCAN": {"on_each_member's_sign": {"agree": 5, "disagree": 0}, "on_each_pair's_order": {"agree": 10, "disagree": 0}, "mean_difference": -0.237, "mean_absolute_difference_as_percent_of_the_mean_size": 24.4, "mean_absolute_difference_in_changes_between_members_as_percent_of_their_mean_size": 25.6}, "LAK against r²SCAN": {"on_each_member's_sign": {"agree": 4, "disagree": 1}, "on_each_pair's_order": {"agree": 8, "disagree": 2}, "mean_difference": -0.0846, "mean_absolute_difference_as_percent_of_the_mean_size": 37.3, "mean_absolute_difference_in_changes_between_members_as_percent_of_their_mean_size": 44.5}, "HSE06 against r²SCAN": {"on_each_member's_sign": {"agree": 4, "disagree": 1}, "on_each_pair's_order": {"agree": 8, "disagree": 2}, "mean_difference": -0.375, "mean_absolute_difference_as_percent_of_the_mean_size": 44.5, "mean_absolute_difference_in_changes_between_members_as_percent_of_their_mean_size": 49.2}, "r²SCAN with spin–orbit coupling against r²SCAN": {"on_each_member's_sign": {"agree": 4, "disagree": 1}, "on_each_pair's_order": {"agree": 9, "disagree": 1}, "mean_difference": 0.168, "mean_absolute_difference_as_percent_of_the_mean_size": 30.4, "mean_absolute_difference_in_changes_between_members_as_percent_of_their_mean_size": 39.5}}}, {"quantity": "the transverse magnetoresistance at 295 K, in 10 T and for a path of 10 nm, in %", "methods_and_checks": ["Plane-wave PAW DFT, on perfect crystals at zero pressure, some of which may really be disordered, or stable only at another pressure or temperature. The main method is r²SCAN. Every method takes the main one's 0 K lattice. The transport is semiclassical, and the scattering isn't calculated: all states are assumed to have equal paths. It's a mean over three axes at right angles, and has no lab check."], "members": [{"member": "La7Pd3 (P6_3mc)", "note": "In HSE06 the program warned of a possible lower state, with a gap or unpaired spins, though true metals can get that warning too. None was searched for.", "r²SCAN": 5.0, "PBEsol": 4.8, "LAK": 4.7, "HSE06": 4.2, "r²SCAN with spin–orbit coupling": 4.9}, {"member": "LaPd (Cmcm)", "note": "In HSE06 the program warned of a possible lower state, with a gap or unpaired spins, though true metals can get that warning too. None was searched for.", "r²SCAN": 1.3, "PBEsol": 1.3, "LAK": 1.2, "HSE06": 1.2, "r²SCAN with spin–orbit coupling": 1.4}, {"member": "La3Pd4 (R-3)", "note": "In HSE06 the program warned of a possible lower state, with a gap or unpaired spins, though true metals can get that warning too. None was searched for.", "r²SCAN": 3.7, "PBEsol": 3.7, "LAK": 3.7, "HSE06": 3.5, "r²SCAN with spin–orbit coupling": 3.4}, {"member": "LaPd3 (Pm-3m)", "r²SCAN": 0.18, "PBEsol": 0.18, "LAK": 0.17, "HSE06": 0.17, "r²SCAN with spin–orbit coupling": 0.18}, {"member": "LaPd5 (P6/mmm)", "note": "In HSE06 the program warned of a possible lower state, with a gap or unpaired spins, though true metals can get that warning too. None was searched for.", "r²SCAN": 3.0, "PBEsol": 3.9, "LAK": 2.5, "HSE06": 2.5, "r²SCAN with spin–orbit coupling": 2.7}], "agreement": {"margin": 0.01, "all methods": {"on_each_member's_sign": {"agree": 5, "disagree": 0}, "on_each_pair's_order": {"agree": 9, "disagree": 1}}, "PBEsol against r²SCAN": {"on_each_member's_sign": {"agree": 5, "disagree": 0}, "on_each_pair's_order": {"agree": 9, "disagree": 1}, "mean_difference": 0.14, "mean_absolute_difference_as_percent_of_the_mean_size": 8.3, "mean_absolute_difference_in_changes_between_members_as_percent_of_their_mean_size": 18.3}, "LAK against r²SCAN": {"on_each_member's_sign": {"agree": 5, "disagree": 0}, "on_each_pair's_order": {"agree": 10, "disagree": 0}, "mean_difference": -0.182, "mean_absolute_difference_as_percent_of_the_mean_size": 6.9, "mean_absolute_difference_in_changes_between_members_as_percent_of_their_mean_size": 10.7}, "HSE06 against r²SCAN": {"on_each_member's_sign": {"agree": 5, "disagree": 0}, "on_each_pair's_order": {"agree": 10, "disagree": 0}, "mean_difference": -0.322, "mean_absolute_difference_as_percent_of_the_mean_size": 12.2, "mean_absolute_difference_in_changes_between_members_as_percent_of_their_mean_size": 16.4}, "r²SCAN with spin–orbit coupling against r²SCAN": {"on_each_member's_sign": {"agree": 5, "disagree": 0}, "on_each_pair's_order": {"agree": 10, "disagree": 0}, "mean_difference": -0.12, "mean_absolute_difference_as_percent_of_the_mean_size": 6.1, "mean_absolute_difference_in_changes_between_members_as_percent_of_their_mean_size": 9.1}}}, {"quantity": "the mean weak-field Hall coefficient at 295 K, for the phonons' own scattering, in 1e-10 m³/C", "methods_and_checks": ["Plane-wave PAW DFT, on perfect crystals at zero pressure, some of which may really be disordered, or stable only at another pressure or temperature. The main method is r²SCAN. The linearised Boltzmann equation was solved at 295 K, at each functional's own 0 K lattice and without spin–orbit coupling, with harmonic phonons and their couplings from density-functional perturbation theory. It leaves out thermal expansion, anharmonicity, defects and all other scattering. The mean is a third of the Hall tensor's trace, and is negative for electrons. Our Hall coefficients missed their lab check, which was fixed beforehand for equal paths. In 15 nonmagnetic compounds at room temperature, two of them silicides and none an aluminide, the main method's differed from the measured ones by a median 59%, with one sign wrong, and 5 of 14 elements' signs were wrong too. For equal times the compounds' differed by 57%, with no sign wrong. With the phonons' own scattering they differed by 39%, with no sign wrong, in the 14 that gave a value. Most of the measurements are of films or were read off figures, and three doubtful ones were left out. Other studies of three of our worst misses, which we looked for only afterwards, differ from those used by up to tenfold and lie nearer to ours, so these figures may overstate our errors up to twofold."], "members": [{"member": "LaPd (Cmcm)", "note": "In HSE06 the program warned of a possible lower state, with a gap or unpaired spins, though true metals can get that warning too. None was searched for.", "r²SCAN": -0.242, "PBEsol": -0.214, "RPBE": -0.179}, {"member": "LaPd3 (Pm-3m)", "r²SCAN": 1.69, "PBEsol": 1.18, "RPBE": 1.91}], "agreement": {"margin": 0.05, "all methods": {"on_each_member's_sign": {"agree": 2, "disagree": 0}, "on_each_pair's_order": {"agree": 1, "disagree": 0}}, "PBEsol against r²SCAN": {"on_each_member's_sign": {"agree": 2, "disagree": 0}, "on_each_pair's_order": {"agree": 1, "disagree": 0}, "mean_difference": -0.241, "mean_absolute_difference_as_percent_of_the_mean_size": 27.8, "mean_absolute_difference_in_changes_between_members_as_percent_of_their_mean_size": 27.8}, "RPBE against r²SCAN": {"on_each_member's_sign": {"agree": 2, "disagree": 0}, "on_each_pair's_order": {"agree": 1, "disagree": 0}, "mean_difference": 0.141, "mean_absolute_difference_as_percent_of_the_mean_size": 14.6, "mean_absolute_difference_in_changes_between_members_as_percent_of_their_mean_size": 8.1}}}]}